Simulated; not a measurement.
{"material": "amorphous ZrO₂", "defect": "Sb in place of Zr", "method": "These results are calculated by density functional theory, in the hybrid HSE06 unless a key names another functional. The film is modelled by 6 periodic cells, with no surface, which were chosen from 12 for a low energy and a wide gap. First the learned potential PET-MAD-S 1.6 quenched them from the melt at about 70 K/ps, with springs to keep hot anions from pairing. r²SCAN then aged each by keeping whichever of over 100 local disturbances lowered it, and r²SCAN+rVV10 relaxed it to zero stress. Plain r²SCAN then relaxed its atoms once more. Each site is a random Zr atom of a cell. The film only relaxes about the defect, and isn't melted or annealed with it, so an impurity that was there during growth may be bonded otherwise. Our plane-wave PAW DFT code relaxed each charge at fixed volume and spin, first in r²SCAN (500 eV) from distorted starts and from the neighbouring charges' structures, and then in HSE06 (450 eV) from the best of those, at Γ. Spin–orbit coupling and zero-point motion are left out. Charged cells have Kumagai and Oba's correction, and vertical levels that of Gake et al., both in our own code, with the film's dielectric constants from perturbation theory in r²SCAN, at Γ in one to three of its cells.", "known_error": "In our tests, mostly on vacancies, H and main-group guests in oxides and nitrides, a site's thermodynamic level in HSE06 moved by 0.05 eV in VASP at the same structures (root mean square), by 0.2 in a cell four times as large, and by 0.2 with 60% more starts, which moved a mean of six sites by 0.1. Most hardly moved, and a few by 1 eV or more. Those starts moved HSE06's vertical levels by 0.4 eV, and formation energies in both HSE06 and r²SCAN by 0.2, apart from two sites in Si₃N₄. Where we compared them, HSE06's gaps of such cells lay from about 1.5 eV under measured ones (SiO₂ and AlN) to about 1 over (Nb₂O₅), so whether a level near an edge is in a real film's gap isn't settled.", "check_against_measurements": "In HSE06, eleven vertical levels in amorphous oxides were 0.9 eV from measured absorption, photoemission and detrapping energies (root mean square), which misses our bar of 0.6, though an absorption also has the attraction that these leave out. The error in a change was 1.2 eV, against 2.1 for predicting none. HSE06's thermodynamic levels in two silicate glasses failed against redox potentials in melts: under 80% of pairs were in order, and changes were worse than predicting none. A melt compensates each charge and these cells don't, and the errors follow the defect's charge, by about 1 eV for each unit.", "definitions": "A level is the Fermi level at which two relaxed charges are equal in energy, whatever barrier lies between them. A vertical level keeps the atoms of its first charge, and has no attraction between electron and hole. Each method's edges are its own highest filled and lowest empty levels of the same cell with nothing added. They can be tail states, and they and the film's own traps can lie on the miscoordinated atoms that a fast quench leaves. U is the level at which a charge gains an electron less that at which it loses one. It is given only at sites where every carrier is on or beside the defect, and the spin on the Sb changes in both steps with no bond between anions made or broken, so its mean needn't be the difference of the mean levels. A carrier counts as spread if under about half of it lies in a sphere of 15 atoms' volume. So small a cell can't hold a shallow, hydrogen-like state. A state with no unpaired electron is spin-restricted. Each method has its own state of each charge, which is the lowest that it found, except that one with a spread carrier has to be 0.7 eV lower to count, and one with a carrier trapped elsewhere 0.5 eV. Charges that weren't tried can be lower, as the film itself can trap further carriers. A bond is any contact within 0.45 Å of the covalent radii's sum that no third atom bridges at over 80°. Formation energies have the Fermi level at the method's own valence edge, and exchange atoms with rhombohedral Sb and ω-Zr. They leave out what the glass itself gained, where undoing the defect shows a gain. If the Sb held all the change, its formal valence would be the charge plus 4. An atom's spin or share is that in its Voronoi cell.", "charges_tried": ["+1", "0", "−1"], "site": "4 of 6", "place_angstrom": [8.38, 7.53, 10.12], "bonds_of_the_Zr_that_was_there_in_r2scan": "O at 2.01, O at 2.04, O at 2.04, O at 2.06, O at 2.13, O at 2.17 Å", "the_host_cells_atoms_by_number_of_bonds_in_r2scan": {"O": {"2": 1, "3": 39, "4": 31, "5": 1}, "Zr": {"5": 1, "6": 10, "7": 18, "8": 6, "9": 1}}, "structure_before_relaxing_made_from_the_r2scan_host": {"lattice_angstrom": [[11.041, -0.107, 0.122], [-0.105, 10.782, 0.028], [0.122, 0.026, 10.953]], "positions_angstrom": {"O1": [5.51, 8.08, 8.32], "O2": [8.86, 9.59, 6.84], "O3": [7.61, 2.28, 3.08], "O4": [1.16, 2.98, 8.62], "O5": [11.15, 0.5, 3.02], "O6": [10.38, 8.75, 3.16], "O7": [1.52, 3.02, 2.98], "O8": [6.47, 6.99, 5.69], "O9": [3.62, 4.67, 4.07], "O10": [1.68, 5.75, 6.64], "O11": [10.13, 2.62, 3.97], "O12": [0.01, 10.02, 5.31], "O13": [8.97, 2.96, 6.81], "O14": [3.44, 6.19, 1.74], "O15": [5.95, 10.81, 1.0], "O16": [10.96, 1.45, 0.61], "O17": [1.36, 7.7, 2.43], "O18": [6.65, 10.37, 7.87], "O19": [3.98, 9.47, 10.57], "O20": [6.3, 4.5, 7.44], "O21": [0.98, 7.93, 10.6], "O22": [0.72, 5.46, 1.34], "O23": [4.55, 5.43, 10.55], "O24": [4.47, 9.23, 6.11], "O25": [5.47, 8.26, 1.84], "O26": [9.02, 11.32, 9.09], "O27": [6.74, 1.75, 6.03], "O28": [7.2, 5.17, 1.77], "O29": [3.93, 6.95, 5.13], "O30": [5.68, 6.32, 3.46], "O31": [2.52, 0.99, 10.52], "O32": [7.64, -1.32, 10.39], "O33": [5.76, 2.84, 0.75], "O34": [9.82, 8.29, 8.94], "O35": [1.56, 7.88, 5.03], "O36": [2.75, 9.08, 8.3], "O37": [1.91, 10.08, 1.52], "O38": [4.08, 3.5, 6.29], "O39": [7.22, 4.72, 9.86], "O40": [0.88, 5.55, 4.19], "O41": [8.94, 8.22, 0.98], "O42": [7.56, 8.13, 3.37], "O43": [6.88, 9.59, 5.28], "O44": [6.84, 4.45, 4.73], "O45": [9.06, 0.79, 5.12], "O46": [0.67, 7.89, 7.31], "O47": [8.34, 10.53, 2.71], "O48": [5.5, -0.41, 3.36], "O49": [9.83, 6.15, 10.54], "O50": [5.21, 0.97, 9.47], "O51": [3.99, 3.34, 8.91], "O52": [4.86, 1.91, 4.15], "O53": [9.47, 3.35, 9.7], "O54": [9.57, 6.08, 2.7], "O55": [1.84, 5.56, 9.3], "O56": [7.26, 2.23, 8.6], "O57": [9.19, 7.46, 5.36], "O58": [6.47, 7.07, 10.67], "O59": [8.13, 1.59, 0.54], "O60": [2.18, 0.72, 4.27], "O61": [10.13, 5.5, 7.65], "O62": [3.83, 1.21, 1.72], "O63": [4.37, 0.84, 7.04], "O64": [9.39, 4.86, 4.84], "O65": [3.43, 8.74, 3.34], "O66": [2.5, 3.34, 0.59], "O67": [1.54, 2.87, 5.88], "O68": [10.7, 0.94, 7.19], "O69": [9.55, 3.51, 1.63], "O70": [7.68, 6.7, 8.24], "O71": [0.52, 10.59, 9.18], "O72": [4.08, 5.98, 7.49], "Zr73": [10.72, 9.62, 7.65], "Zr74": [2.8, 7.58, 6.77], "Zr75": [7.3, 9.25, 1.59], "Zr76": [3.0, 2.78, 4.47], "Zr77": [8.45, 4.33, 8.25], "Zr78": [0.15, 6.69, 9.0], "Zr79": [5.44, 2.51, 7.7], "Zr80": [7.26, 0.61, 10.04], "Zr81": [1.66, 1.44, 1.62], "Zr82": [7.89, 3.7, 0.48], "Zr83": [10.78, 4.38, 3.03], "Zr84": [10.85, 1.71, 9.5], "Zr85": [5.32, 11.05, 5.41], "Zr86": [4.04, 9.83, 1.67], "Zr87": [5.87, 1.57, 2.38], "Zr88": [5.1, 5.24, 5.52], "Zr89": [5.41, 8.26, 4.19], "Zr90": [10.85, 6.29, 5.84], "Zr91": [1.23, 9.45, 3.61], "Zr92": [1.96, 9.71, 10.28], "Zr93": [7.88, 6.15, 3.91], "Zr94": [2.4, 4.1, 7.58], "Zr95": [9.0, 9.47, 4.52], "Zr96": [2.4, 5.25, 0.23], "Zr97": [5.48, 6.19, 1.32], "Zr98": [2.59, 6.54, 3.58], "Zr99": [8.26, 3.01, 4.91], "Zr100": [0.26, 1.38, 5.06], "Zr101": [9.49, 1.45, 2.2], "Zr102": [7.15, 8.35, 7.05], "Zr103": [4.1, 2.28, 10.67], "Zr104": [10.69, 7.28, 1.55], "Zr105": [8.44, 0.9, 7.16], "Zr106": [4.62, 9.93, 8.41], "Zr107": [5.67, 6.0, 8.92], "Sb108": [8.38, 7.53, 10.12]}}, "gap_in_hse06_ev": 4.98, "gap_in_r2scan_ev": 3.82, "levels": [{"charges": "+1/0", "above_valence_edge_in_hse06_ev": 4.14, "below_conduction_edge_in_hse06_ev": 0.84, "above_valence_edge_in_r2scan_ev": 3.25}, {"charges": "0/−1", "above_valence_edge_in_hse06_ev": 2.61, "below_conduction_edge_in_hse06_ev": 2.37, "above_valence_edge_in_r2scan_ev": 1.73}, {"charges": "+1/−1", "above_valence_edge_in_hse06_ev": 3.38, "below_conduction_edge_in_hse06_ev": 1.6, "above_valence_edge_in_r2scan_ev": 2.49}], "vertical_levels": [{"from_charge": "0", "to_charge": "+1", "above_valence_edge_in_hse06_ev": 2.13, "below_conduction_edge_in_hse06_ev": 2.85}, {"from_charge": "0", "to_charge": "−1", "above_valence_edge_in_hse06_ev": 4.33, "below_conduction_edge_in_hse06_ev": 0.65}, {"from_charge": "−1", "to_charge": "0", "above_valence_edge_in_hse06_ev": 0.51, "below_conduction_edge_in_hse06_ev": 4.46}], "u_by_charge_in_hse06_ev": {"0": -1.53}, "states_in_hse06": [{"charge": "+1", "unpaired_electrons": 0, "lowest_of_the_charges_tried_at_fermi_levels": "below 3.38 eV", "formation_energy_in_r2scan_ev": 4.29, "correction_included_in_hse06_ev": 0.06, "bonds_of_the_added_Sb": "O at 1.92, O at 1.93, O at 1.97, O at 1.97, O at 2.00, O at 2.00 Å", "unpaired_electrons_tried_in_either_method": [0], "starts": {"HSE06": 1, "r²SCAN": 8}, "largest_force_ev_per_angstrom": 0.016, "relaxed_positions_of_atoms_that_moved_over_0.15_angstrom": {"O23": [4.55, 5.63, 10.54], "O24": [4.71, 9.24, 6.19], "O28": [7.09, 5.05, 1.76], "O49": [9.61, 6.14, 10.39], "O58": [6.71, 7.03, 10.77], "O70": [7.68, 6.95, 8.35], "Zr102": [6.98, 8.5, 7.04]}}, {"charge": "0", "unpaired_electrons": 1, "carriers": "on or beside the defect", "formation_energy_in_r2scan_ev": 7.54, "bonds_of_the_added_Sb": "O at 1.98, O at 2.00, O at 2.01, O at 2.02, O at 2.08, O at 2.32 Å", "atoms_with_most_spin": [{"atom": "Sb108", "spin": 0.3}, {"atom": "O70", "spin": 0.17, "from_the_added_atom_angstrom": 2.3, "bonds": "Zr at 2.16, Zr at 2.20, Zr at 2.29, Sb at 2.32 Å"}, {"atom": "O34", "spin": 0.12, "from_the_added_atom_angstrom": 2.0, "bonds": "Sb at 2.00, Zr at 2.04, Zr at 2.13 Å"}, {"atom": "O32", "spin": 0.11, "from_the_added_atom_angstrom": 2.1, "bonds": "Zr at 1.98, Sb at 2.08, Zr at 2.10 Å"}], "unpaired_electrons_tried_in_either_method": [1], "starts": {"HSE06": 1, "r²SCAN": 15}, "largest_force_ev_per_angstrom": 0.033, "relaxed_positions_of_atoms_that_moved_over_0.15_angstrom": {"O23": [4.54, 5.59, 10.53], "O34": [10.02, 8.37, 9.03], "O39": [7.11, 4.58, 9.8], "O41": [8.92, 8.23, 0.83], "O49": [9.58, 6.19, 10.32], "O58": [6.67, 7.0, 10.67], "O70": [7.69, 6.51, 8.12], "Sb108": [8.36, 7.76, 9.96]}}, {"charge": "−1", "unpaired_electrons": 0, "carriers": "on or beside the defect", "lowest_of_the_charges_tried_at_fermi_levels": "above 3.38 eV", "formation_energy_in_r2scan_ev": 9.27, "correction_included_in_hse06_ev": 0.05, "bonds_of_the_added_Sb": "O at 1.95, O at 2.02, O at 2.08, O at 2.19 Å", "other_minima": [{"uncorrected_energy_over_this_in_hse06_ev": 0.1, "unpaired_electrons": 0}], "unpaired_electrons_tried_in_either_method": [0, 2], "starts": {"HSE06": 2, "r²SCAN": 31}, "largest_force_ev_per_angstrom": 0.047, "relaxed_positions_of_atoms_that_moved_over_0.15_angstrom": {"O1": [5.71, 8.07, 8.32], "O23": [4.53, 4.22, 11.83], "O25": [5.56, 8.18, 1.66], "O33": [6.14, 2.44, 0.51], "O34": [9.64, 8.23, 8.92], "O41": [9.09, 8.4, 0.87], "O51": [4.05, 3.47, 8.97], "O57": [9.23, 7.56, 5.54], "O58": [4.66, 6.27, 10.37], "O59": [8.4, 1.51, 0.51], "O66": [2.22, 3.19, 0.4], "O70": [7.69, 6.47, 8.03], "Zr80": [7.24, 0.72, 10.15], "Zr93": [7.82, 6.02, 3.66], "Zr96": [2.57, 5.14, 0.29], "Zr97": [5.35, 5.95, 1.31], "Zr102": [7.31, 8.25, 6.98], "Zr103": [4.18, 2.39, 10.76], "Zr107": [5.68, 6.01, 8.71]}}]}